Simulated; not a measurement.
{"formula": "Mg6Au5Ge", "space_group": "Cmmm", "property": "relaxed structure and formation energy", "method": {"name": "r²SCAN", "program": "dft", "known_error": "On alloys and other crystals with few anions or none in our tests, it missed measured formation enthalpies by 0.05 eV per atom and volumes by 1.5% on average. Its competing phases and elements may have used any of our builds. Put on one zero, their energies agreed within 0.13 meV per atom in nine of ten, but about one magnetic run in fifty ended in another state."}, "notes": ["A learned potential took the relaxation's first steps, and DFT finished it. No distortion of lower symmetry was looked for, except any that an order of spins or orbitals brings, so the crystal may be unstable against one.", "The values with spin–orbit coupling rest on a further run, with no atom moved. All the others leave it out.", "The hull is built from a list of measured and predicted phases of these elements, in the same method. Most of those were relaxed by a learned potential and then loosely by DFT, which in a few left the potential's cell as it was.", "In our tests the cohesive energies of 22 transition metals missed by 0.4 eV per atom on average, and a compound carries its elements' errors in proportion.", "The states at the Fermi level are averaged over about 0.1 eV.", "A label such as Mg1 counts that element's sites, in the structure's order.", "The formation energy is relative to hcp Mg, fcc Au and diamond Ge.", "Our list of phases has no other structure of this formula, so none was compared."], "values": {"formation_energy_eV_per_atom": -0.509, "energy_above_hull_meV_per_atom": 43, "cohesive_energy_eV_per_atom": 3.11, "band_gap_eV": 0.0, "states_at_fermi_level_per_eV_per_atom": 0.29, "unenhanced_sommerfeld_coefficient_mJ_per_K2_per_mol_of_atoms": 0.68, "density_g_per_cm3": 9.41, "volume_Å3_per_atom": 17.7, "magnetic_order": "none", "formation_energy_with_spin_orbit_eV_per_atom": -0.515, "band_gap_with_spin_orbit_eV": 0.0, "states_at_fermi_level_with_spin_orbit_per_eV_per_atom": 0.29, "dimensions_of_bonding": 3, "is_polar": false, "nearest_neighbours_Å": {"Mg–Au": 2.82, "Mg–Ge": 2.85}, "neighbours": {"Mg1": "6 Au (2 at 2.82, 2 at 2.83 and 2 at 2.86 Å), 2 Ge at 2.85 Å and 6 Mg (1 at 3.23, 1 at 3.30 and 4 at 3.31 Å)", "Mg2": "7 Au (4 at 2.83, 2 at 2.85 and 1 at 2.86 Å), 1 Ge at 2.87 Å and 6 Mg at 3.24 to 3.31 Å", "Au1": "8 Mg (4 at 2.83 and 4 at 2.86 Å), 2 Ge at 3.27 Å and 4 Au at 3.28 Å", "Au2": "8 Mg (2 at 2.82 and 6 at 2.83 Å) and 6 Au (2 at 3.27, 2 at 3.28 and 2 at 3.32 Å)", "Au3": "8 Mg (2 at 2.83, 4 at 2.85 and 2 at 2.86 Å), 4 Au (2 at 3.27 and 2 at 3.28 Å) and 2 Ge at 3.30 Å", "Ge": "8 Mg (4 at 2.85 and 4 at 2.87 Å) and 6 Au (2 at 3.27 and 4 at 3.30 Å)"}, "lowest_mixture_of_other_formulas": [{"formula": "MgAu", "space_group": "Pm-3m", "share_of_atoms": 0.833, "formation_energy_eV_per_atom": -0.61, "structure_is_from": "the Materials Project"}, {"formula": "Mg2Ge", "space_group": "Fm-3m", "share_of_atoms": 0.125, "formation_energy_eV_per_atom": -0.351, "structure_is_from": "the Materials Project"}, {"formula": "Ge", "share_of_atoms": 0.042}], "energy_above_that_mixture_meV_per_atom": 43}, "structure": {"cell": {"a": 4.651, "b": 13.984, "c": 6.53}, "sites": [["Mg", "4k", 0, 0, 0.247], ["Mg", "8n", 0, 0.3314, 0.248], ["Au", "2b", 0.5, 0, 0], ["Au", "4i", 0, 0.1654, 0], ["Au", "4j", 0, 0.1671, 0.5], ["Ge", "2c", 0.5, 0, 0.5]], "relaxed_in": "r²SCAN", "before_relaxation": {"source": "a calculated one from the Alexandria database", "space_group": "Cmmm", "cell": {"a": 4.782, "b": 14.324, "c": 6.39}, "sites": [["Mg", "4k", 0, 0, 0.2469], ["Mg", "8n", 0, 0.3304, 0.2493], ["Au", "2b", 0.5, 0, 0], ["Au", "4i", 0, 0.1649, 0], ["Au", "4j", 0, 0.1642, 0.5], ["Ge", "2c", 0.5, 0, 0.5]]}}, "notes_on_the_results": {"notes": ["The relaxed crystal is itself among the listed phases, one from Alexandria.", "No lower state came from starting with parallel spins."]}, "run_times": {"relaxation_and_ground_state": ["The learned potential PET-MAD, first guess at the structure, which DFT may not use (12 atoms): 11 s on 4 vCPUs (AMD EPYC).", "r²SCAN single point, 4 runs (12 atoms): from 12 s (144 k-points, light settings) to 20 s (144 k-points, spin-polarised, light settings) on 4 vCPUs (AMD EPYC), summing to 61 s.", "r²SCAN single point (12 atoms, 432 k-points): 9 s on 16 vCPUs (AMD EPYC).", "r²SCAN relaxation, 2 runs (12 atoms): 15 s (200 k-points, 7 steps) and 18 s (432 k-points, 5 steps) on 16 vCPUs (AMD EPYC).", "r²SCAN single point with band energies (12 atoms, 192 k-points, bands at 188 k-points): 13 s on 16 vCPUs (AMD EPYC).", "r²SCAN single point with density of states (12 atoms, 135 k-points, 1,080-point k-mesh for the density of states): 11 s on 16 vCPUs (AMD EPYC).", "r²SCAN+SOC single point with density of states (12 atoms, 135 k-points, 1,080-point k-mesh for the density of states): 47 s on 16 vCPUs (AMD EPYC).", "Together these used 35 vCPU-minutes."]}}